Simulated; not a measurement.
{"formula": "Na2RuF6", "space_group": "P4_2/mnm", "property": "magnetic ground state among collinear orders", "method": {"name": "r²SCAN", "program": "dft", "known_error": "On insulators without a U in our tests, it told rightly whether a magnet has a net moment or is an antiferromagnet in 124 of 135, missed measured ordered moments by 0.4 μB on average, and gave an order to 9 of 22 that really have none. Its competing phases and elements may have used any of our builds. Put on one zero, their energies agreed within 0.13 meV per atom in nine of ten, but about one magnetic run in fifty ended in another state."}, "notes": ["The moments are spins alone, and a site's is that within a sphere whose radius is about 0.4 of its atom's shortest bond. That holds only a third to three quarters of a 4d or 5d ion's spin.", "A label such as F1 counts that element's sites, in the structure's order."], "caution": "Some of these results are doubtful; see the notes after them.", "structure": {"cell": {"a": 4.972, "c": 10.046}, "sites": [["Na", "4e", 0, 0, 0.3332], ["Ru", "2a", 0, 0, 0], ["F", "4f", 0.2691, 0.2691, 0], ["F", "8j", 0.3151, 0.3151, 0.3557]], "relaxed_in": "r²SCAN", "starting_structure": "a calculated one from the Alexandria database"}, "values": {"magnetic_order": "antiferromagnetic", "kind_of_order_is_decided_in_this_method": false, "net_moment_μB_per_formula_unit": 0.0, "site_moments_μB": {"Ru": [1.17, -1.17], "F1": [0.1, -0.1], "F2": [0.03, -0.03]}, "list_of_orders": [{"order": "the ground state's order (spins opposed in all of the Ru–Ru pairs at 4.97 Å and half at 6.13 Å)", "energy_meV_per_magnetic_atom": -0.4}, {"order": "spins opposed in half of the Ru–Ru pairs at 4.97 Å and half at 6.13 Å", "energy_meV_per_magnetic_atom": -0.3}, {"order": "spins opposed in none of the Ru–Ru pairs at 4.97 Å and all at 6.13 Å", "energy_meV_per_magnetic_atom": -0.1}, {"order": "spins opposed in none of the Ru–Ru pairs at 4.97 Å and half at 6.13 Å", "energy_meV_per_magnetic_atom": 0.0}, {"order": "parallel spins", "energy_meV_per_magnetic_atom": 0}]}, "ground_state": {"method": "r²SCAN", "program": "dft", "energy_above_hull_meV_per_atom": 0}, "notes_on_the_results": {"notes": ["By their coarse meshes of k-points, the list's energies can be several meV off.", "The lowest orders that were compared lie within 1 meV per magnetic atom of each other, so in this method the crystal would order only below about 10 K, if at all, unless other pairs of spins couple more strongly.", "The magnetic order is undecided, since the lowest states are too close to rank with confidence. One of them has a net moment of 2.0 μB per formula unit, and the values are for another. Spins are opposed in all of the Ru–Ru pairs at 4.97 Å and in half at 6.13 Å. The spins form alternating (110) layers, 3.5 Å apart.", "This is the lowest state found from six collinear starts. The list's distances and energies, per Ru, are from rougher runs with fewer k-points, on the structure relaxed from parallel spins. With the full k-points, and relaxed only where that promised a gain, this state lies 0.4 meV per Ru below parallel spins. Relaxing this order promised next to no gain, so its structure is the one to which the parallel start relaxed. The list leaves out the state without moments, which lies at +1101.", "Without a U, the gap in r²SCAN of a compound with moments on an open d shell can be several times too narrow.", "The ground state leaves out spin–orbit coupling, which is strong on Ru, and can change or remove the moments, and with them the order and any gap."]}}